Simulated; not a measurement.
{"formula": "W3Mo2Cr", "space_group": "Cmmm", "property": "magnetic moments under pressure", "method": {"name": "r²SCAN, from cells of slightly less and more volume with the shape and atoms relaxed, at 0 K", "program": "dft", "known_error": "In our tests of r²SCAN on three strongly magnetic metals, the net moment's fall with pressure was within 12% of the measured one in two of them, but three times too small in YFe₂, and in 29 crystals whose d ln m/d ln V was 1 or more, another meta-GGA found no magnetic order in half, and typically differed by a factor of two in the rest."}, "notes": ["The values leave out spin–orbit coupling.", "The remaining notes are on the crystal's structure and ground state.", "r²SCAN puts the magnetic metals Cr, Fe and Co too low in energy beside many of their compounds, so one that has been made can seem unstable, most of all where that element is among its competing phases."], "caution": "The crystal's structure or ground state is in some doubt; see the notes after the results.", "structure": {"cell": {"a": 4.403, "b": 13.223, "c": 6.225}, "sites": [["W", "4k", 0, 0, 0.2535], ["W", "8n", 0, 0.3313, 0.2566], ["Mo", "2b", 0.5, 0, 0], ["Mo", "2c", 0.5, 0, 0.5], ["Mo", "4i", 0, 0.1669, 0], ["Cr", "4j", 0, 0.1679, 0.5]], "relaxed_in": "r²SCAN", "starting_structure": "a calculated one from the Alexandria database"}, "values": {"log_moment_slope_with_log_volume": 20.8, "hydrostatic_bulk_modulus_GPa": 291}, "ground_state": {"method": "r²SCAN", "program": "dft", "energy_above_hull_meV_per_atom": 82, "magnetic_order": "ferromagnetic", "kind_of_order_is_decided_in_this_method": false}, "notes_on_the_results": {"notes": ["With 2% less and more volume (steps of 0.02 in ln V), and the shape and atoms relaxed, in the same magnetic order, the pressure changes by +6.08 and −5.57 GPa, which is a bulk modulus of 291 GPa. Each 1% of volume changes a by 0.34%, b by 0.34% and c by 0.32%.", "The integral of the spin density's size, which is 0.11 μB per atom, changes by −43.00% when squeezed and by +40.39% when stretched, so d ln m/d ln V is 20.85. The net moment changes by −0.068 and +0.049 μB per formula unit.", "The remaining notes are on the crystal's structure and ground state.", "The magnetic order is undecided, since the lowest states are too close to rank with confidence. DFT often gives a metal weak moments that the real one lacks, so this one's may not be real."]}, "run_times": {"this_property": ["r²SCAN relaxation in a fixed cell, 10 runs (24 atoms, 252 k-points, spin-polarised): from 80 s (2 steps) to 4.1 min (4 steps) on 16 vCPUs (Intel Xeon), summing to 26 min."]}}